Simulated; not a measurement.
{"formula": "AgTa2S4", "space_group": "P-3m1", "property": "optical response and colour of a metal", "method": {"name": "r²SCAN+rVV10", "program": "dft", "known_error": "In our tests on 21 metals, its reflectance near 633 nm missed the measured one by 4 percentage points in the median, but by 19 to 28 in copper, TiN and AuAl₂, and in an earlier test by 38 in VN."}, "notes": ["The spectrum is that of independent particles, without local fields or spin–orbit coupling. The free electrons' damping isn't calculated, but taken as 0.1 eV. The transitions between bands are smeared by 0.1 eV, and their lifetimes, which would smooth peaks and dips, are left out.", "A reflectance is a flat surface's at normal incidence, and the colour is that of its mirror reflection in daylight. They and ε are means over polarisations. The film is free-standing and has that mean ε, and the sunlight is AM1.5G. The sphere is far smaller than the wavelength, and a value for a range is a mean over photon energy.", "Local fields would change ε most for light polarised perpendicular to its layers.", "The lowest plasmon is taken as the first energy at which ε₁ rises through zero with an ε₂ under 2, or under 5 if that zero is sharp. The strongest peak of energy loss can lie far higher."], "caution": "The crystal's structure or ground state is in some doubt; see the notes after the results.", "structure": {"cell": {"a": 3.358, "c": 13.026}, "sites": [["Ag", "1a", 0, 0, 0], ["Ta", "2c", 0, 0, 0.2721], ["S", "2d", "1/3", "2/3", 0.1515], ["S", "2d", "1/3", "2/3", 0.3875]], "relaxed_in": "r²SCAN+rVV10", "starting_structure": "a calculated one from the Materials Project"}, "values": {"unscreened_plasma_energy_of_free_electrons_eV": 2.71, "least_unscreened_plasma_energy_over_polarisations_eV": 0.5, "polarisation_of_plasmon_and_onset": "across c", "lowest_plasmon_eV": 0.96, "interband_onset_eV": null, "width_of_clear_window_above_plasmon_eV": 0.14, "reflectance_percent": {"450 nm": 36, "550 nm": 32, "633 nm": 29, "650 nm": 28}, "permittivity_at_633_nm": {"ε1": 10, "ε2": 3.1}, "interband_ε2": {"0.5 eV": 0.04, "0.75 eV": 0.0, "1 eV": 0.14, "1.25 eV": 1.8, "1.5 eV": 2.7, "2 eV": 2.9, "3 eV": 9.2, "5 eV": 8.5}, "colour_CIELAB": {"L*": 63, "a*": -2, "b*": -5, "C*": 6}, "sunlight_absorbed_by_an_opaque_piece_percent": 68, "daylight_through_a_10_nm_film_percent": 55, "width_of_hyperbolic_range_eV": 0.58, "absorption_of_a_small_sphere_in_water_um2_per_um3": {"400 to 700 nm": 6.0, "700 to 1350 nm": 3.3}, "mean_interband_ε2_from_800_to_2500_nm": 0.92}, "ground_state": {"method": "r²SCAN+rVV10", "program": "dft", "energy_above_hull_meV_per_atom": 48, "magnetic_order": "none"}, "notes_on_the_results": {"notes": ["The free electrons' plasma energy is 2.71 eV (3.3 across c and 0.5 along c). The plasmon is given for light polarised across c, where the crystal conducts best. With the transitions between bands, the lowest plasmon lies at 0.96 eV, where that polarisation's ε₁ rises through zero and ε₂, with the free electrons' part, is 1.3. By axis, the lowest plasmons are: 0.96 eV across c and none under 8 eV along c.", "Up to 8 eV, the mean ε₂ of the transitions between bands has local peaks of 9.8 at 3.2 eV and 14 at 5.4 eV. For light polarised across c, the ε₂ of the transitions between bands is already over 1 at 0.3 eV, the lowest energy that is looked at, so no onset is given. But it falls under 1 higher up. Counting only energies below 5 eV, it stays there longest from 0.39 eV, and that stretch ends at 1.10 eV. It stays under 1 from the plasmon up to 1.10 eV, which is a clear window of 0.14 eV.", "At 633 nm, depending on the polarisation, it reflects 28% across c and 31% along c, a contrast of 3 points.", "Between 0.5 and 5 eV, a small sphere of it in water absorbs with its most prominent peak at 0.86 eV, where its cross-section for each volume is 36 μm² per μm³ and ε is −3.5 + 1.7i for the polarisation that absorbs most. The sphere's plasmon needs ε₁ near −3.5 and a small ε₂.", "From 0.33 eV to 0.91 eV the crystal is hyperbolic: ε₁ is negative for one polarisation and positive for another, and in both larger in size than ε₂. The loss matters least at 0.57 eV, where ε is −23 + 5.7i across c and 9.5 + 0.13i along c. Its lower end is set by the positive ε₁, and just beyond it ε is 3.6 + 4.0i along c. Its upper end is set by the negative ε₁, and just beyond it ε is −1.3 + 1.4i across c.", "The remaining notes are on the crystal's structure and ground state.", "Another structure of this formula, one built by analogy with a form of AgNb₂S₄, in space group P3m1, lies 24 meV per atom below the crystal."]}, "run_times": {"this_property": ["r²SCAN+rVV10 single point with independent-particle optics (7 atoms, 676 k-points, 83 bands, k·p interpolation between the k-points): 43 s on 4 vCPUs (Intel Xeon)."]}}